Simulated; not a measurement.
{"material": "amorphous In₆₇Zn₃₃ oxide", "family": "amorphous oxide semiconductors", "design": {"base": "In", "second": "Zn", "second_percent": 33, "third": null, "third_percent": 0, "fourth": null, "fourth_percent": 0}, "nominal_atomic_percent": {"In": 28.69, "O": 57.17, "Zn": 14.13}, "method": "The learned potential PET-MAD-S 1.6 cooled 6 melts of about 99 atoms (starting temperature 3100 to 3500 K) at 70 to 230 K/ps, with its pressure corrected to DFT's, to 45% of their starting temperature, and then to 300 K in a few ps. r²SCAN+rVV10 then relaxed each glass's atoms and volume at 0 K. Springs kept the hot anions from pairing. So fast a quench leaves more disorder than a real glass has, and the composition may really crystallise or unmix. VASP then calculated the cells in r²SCAN+rVV10 at one k-point, without spin. A cell counts as relaxed if no force is over 0.15 eV/Å. A learned potential proposes how the ions follow a strain or a field, and directions in which it slides are pinned. That can leave one cell's modulus a fifth too high. The moduli are Voigt's averages, an upper bound. Neighbours are counted within 1.32 times the cation's usual distance to its three nearest anions, and their means are over the cations. The mean bond length averages each kind of bond's median. The formation energy is from the elements' crystals and molecules, whose runs had their own cutoff and k-meshes, with no correction. The electrons' responses are plain r²SCAN's. ε∞ is from our DFT code, by perturbation theory on a 3×3×3 mesh, with the cells as VASP had relaxed them. The ions' part of κ is VASP's, with Born charges from a finite field at one k-point. The spectrum is VASP's, of independent electrons on a 3×3×3 mesh, with the empty bands raised by HSE06's shift. Tauc's line is fitted where α is 30,000 to 200,000 per cm, and no gap is given where it ends well below the cells' lowest transitions. The index is at 633 nm, from our DFT code's ε∞, with that spectrum's dispersion.", "check_against_measurements": {"summary": "Against measurements on dense films and bulk glasses of oxides and oxynitrides, this method's mean error, and its root-mean-square error in a change, were: density 1% low and 5% (45 cases); Young's modulus 18% low and 21% (29 cases); index 1% high and 3% (34 cases); dielectric constant κ 3% low and 37% (76 cases); Tauc gap 13% low and 23% (31 cases, and 1 with no value). Over amorphous materials of all sorts, they were 1% high and 2% for 50 bond lengths, and 1% high and 13% for 53 coordination numbers. No formation energy or thermal conductivity was compared. Those cases had ε∞ from VASP's finite field at one k-point, so the index and κ with our DFT code's ε∞ haven't been compared with measurements.", "properties": {"density": {"bar": "met", "least_change_taken_as_resolved": "12%"}, "Young's modulus": {"bar": "missed, with an error in a change of 21% (23% among films), against a bar of 11% and 64% for predicting no change", "least_change_taken_as_resolved": "26%"}, "refractive index": {"bar": "missed, with an error in a change of 4.1% among films, against a bar of 3.5% and 19% for predicting no change", "least_change_taken_as_resolved": "7%"}, "dielectric constant κ": {"bar": "missed, with an error in a change of 37% (45% among films), against a bar of 15% and 90% for predicting no change", "least_change_taken_as_resolved": "57%"}, "mean bond length": {"bar": "missed, with an error in a change of 2.7% among films, against a bar of 2% and 22% for predicting no change", "least_change_taken_as_resolved": "4%"}, "mean coordination number": {"bar": "missed, with an error in a change of 13% (15% among films), against a bar of 10% and 69% for predicting no change", "least_change_taken_as_resolved": "17%"}}}, "density_g_per_cm3": {"mean": 6.498, "standard_error": 0.055, "cells": 6}, "youngs_modulus_gpa": {"mean": 99.825, "standard_error": 3.462, "cells": 6}, "refractive_index": {"mean": 2.22, "standard_error": 0.015, "cells": 4}, "static_dielectric_constant": {"mean": 15.463, "standard_error": 0.747, "cells": 4}, "mean_coordination": {"mean": 5.067, "standard_error": 0.055, "cells": 6}, "mean_bond_length_angstrom": {"mean": 2.112, "standard_error": 0.005, "cells": 6}, "formation_energy_ev_per_atom": {"mean": -1.698, "standard_error": 0.006, "cells": 6}, "reuss_lower_bound_on_youngs_modulus_gpa": 91.078, "neighbours": {"In": {"O": {"number": 5.441, "median_distance_angstrom": 2.152}}, "O": {"In": {"number": 2.729, "median_distance_angstrom": 2.152}, "Zn": {"number": 1.068, "median_distance_angstrom": 2.009}}, "Zn": {"O": {"number": 4.31, "median_distance_angstrom": 2.009}}}, "notes_on_the_results": {"remarks": ["3 of the 6 melts showed Bragg peaks at first, and ended amorphous only when cooled again, faster.", "HSE06's highest filled and lowest empty levels at Γ, which may be a defect's, lie 1.99, 1.93, 1.97, 2.05 eV apart in the cells. It puts the six levels on each side of the gap 1.14 eV further apart, on average, than r²SCAN does.", "No Tauc gap is given, since the fitted line ends below the cells' lowest transitions.", "The cells' own indices are 2.183, 2.249, 2.239, 2.208, and those cells' mean density is 6.551 g/cm³.", "These cells' mean spectrum absorbs at the index's wavelength (α is about 1,000 cm⁻¹), so that figure is the real part."]}, "run_times": ["r²SCAN response to a field in our DFT code, 4 runs (98 to 103 atoms): 27 to 32 s each on one H100."]}